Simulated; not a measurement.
{"formula": "K2CdNpS4", "space_group": "P2/m", "property": "refractive index and optical absorption", "method": {"name": "r²SCAN+rVV10 by independent particles, moved to HSE06's gap, without excitons, local fields, phonons or spin–orbit coupling", "program": "dft", "known_error": "We have no test on magnets, and in our tests on 54 other crystals with direct gaps over 1.2 eV, it missed the refractive index measured below the gap by 3% on average."}, "notes": ["In a magnet one shift for all transitions is crude, and those within an ion's own shell, which colour many such crystals, are missing. With Np, spin–orbit coupling could lower the edge by anything from almost nothing to about 1.2 eV, and no value from this spectrum is corrected for that. If p, d or f levels of Np form a band edge, spin–orbit coupling mixes them, which can brighten a weak or forbidden transition, though not one that parity forbids, and can shrink the spread between polarisations. r²SCAN+rVV10 misplaces the f levels of Np, so the transitions from or to them are unreliable.", "Spin–orbit coupling, which is left out, splits a partly filled f shell, and may change the gap and this spectrum markedly.", "The onsets share the error of HSE06's gap. We have no test on such magnets, and in our tests on four magnetic dioxides of actinides HSE06 missed the measured gap by 0.3 eV on average.", "The remaining notes are on the crystal's structure and ground state.", "A partly filled 5f shell has several states in r²SCAN, and a calculation can end in one that is up to 0.1 eV per atom above the lowest, with another gap and another ranking of the magnetic orders.", "The ground state's moments on neptunium are the spins alone, without the orbital moments that spin–orbit coupling brings. The real moments on neptunium, and their order, may be quite different, or they may vanish.", "r²SCAN puts the filled 5f levels of neptunium too high and the empty ones too low, so the real gap may be much wider than r²SCAN's.", "r²SCAN+rVV10 can choose the wrong magnetic order, or give one to a crystal that really has none."], "structure": {"cell": {"a": 6.836, "b": 4.042, "c": 7.67, "beta": 108.44}, "sites": [["K", "1a", 0, 0, 0], ["K", "1e", 0.5, 0.5, 0], ["Cd", "1f", 0, 0.5, 0.5], ["Np", "1g", 0.5, 0, 0.5], ["S", "2m", 0.2389, 0, 0.6984], ["S", "2n", 0.2739, 0.5, 0.2911]], "relaxed_in": "r²SCAN+rVV10", "starting_structure": "a calculated one from the Alexandria database"}, "values": {"refractive_index_at_long_wavelengths": 2.24, "electronic_permittivity": 5.03, "refractive_index_at_589_nm": 2.38, "refractive_index_at_589_nm_by_polarisation": {"at 30° from c": 2.23, "along b": 2.42, "at 11° from a": 2.47}, "birefringence_at_long_wavelengths": 0.164, "birefringence_at_589_nm": 0.24, "abbe_number": null, "onset_of_direct_absorption_at_1_per_μm_eV": 2.5, "onset_above_band_gap_eV": 0.16, "onset_of_direct_absorption_at_10_per_μm_eV": 3.52, "direct_absorption_at_589_nm_per_μm": 0, "efficiency_of_an_ideal_solar_cell_0.5_μm_thick_by_direct_absorption_percent": 10.8}, "ground_state": {"method": "r²SCAN+rVV10", "program": "dft", "energy_above_hull_meV_per_atom": 20, "magnetic_order": "antiferromagnetic"}, "notes_on_the_results": {"notes": ["Every transition is moved up by 1.03 eV, which makes the least direct gap 2.43 eV, as in HSE06. The band gap in HSE06 is 2.34 eV, and without phonons nothing is absorbed between the two.", "The transition across r²SCAN+rVV10's least direct gap is forbidden or nearly so: its Kane energy 2|p|²/m is under 0.01 eV. The first transition at that point whose mean Kane energy is 1 eV or more lies 2.17 eV higher.", "Some polarisation reaches 1 per μm at 2.48 eV, and at 2.94 eV all of them do, a spread of 0.46 eV. The first polarisation lies at 14° from a and the last nearly perpendicular to the ab plane, 78° apart.", "Up to 9 eV, the mean ε₂, smoothed by 0.1 eV, has peaks of 5.5 at 5.7 eV and 5.4 at 7.5 eV.", "The mean index rises by 0.1478 from 656 to 486 nm, for an Abbe number of 9.3, which doesn't count, since the crystal absorbs at or near those wavelengths.", "Sunlight (AM1.5G) offers 8.3 mA/cm² above the band gap of 2.34 eV, of which a film 500 nm thick on a mirror, with no reflection at its front, absorbs 5.8 by direct transitions. With only the radiative loss of a perfect absorber with that gap, a film's efficiency would be 10.8%."]}, "run_times": {"this_property": ["HSE06 single point with band energies, 2 runs (16 atoms, 20 k-points, bands at 8 k-points, spin-polarised): 7.7 to 9.5 min each on 16 vCPUs (Intel Xeon).", "PBEsol+U single point, 2 runs (16 atoms, 6 k-points, spin-polarised): 17 to 20 s each on 4 vCPUs (Intel Xeon).", "PBEsol+U search for the lowest filling of the orbitals (16 atoms, 6 k-points, spin-polarised, light settings): 2.7 min on 4 vCPUs (Intel Xeon).", "r²SCAN+rVV10 single point with independent-particle optics, 2 runs (16 atoms, 120 k-points, spin-polarised): 46 s (1 k-point for the optics, 49 empty bands) and 25 min (98 empty bands, k·p interpolation between the k-points) on 16 vCPUs.", "Together these used 12 vCPU-hours."]}}